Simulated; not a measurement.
{"material": "HfRh₃ on InAlAs₂(001)", "family": "metallic compounds on III–V and II–VI semiconductors", "design": {"semiconductor": "InAlAs2", "face": "(001)", "contact": "HfRh3"}, "name": "HfRh₃ on InAlAs₂(001)", "semiconductor": "InAlAs2", "semiconductor_face": "(001)", "contact": "HfRh3", "contact_structure": "relaxed from COD 1537856", "contact_space_group": "Pm-3m", "spin": "none, so any magnetic order is left out", "terminating_element": null, "segregated_element": null, "method": "Periodic cells of alternating semiconductor and contact, each with two interfaces and its own orientation of the contact, which takes the strain. The learned potential PET-MAD chose each cell's endings and arrangement. Our DFT code then relaxed all but the semiconductor's middle in r²SCAN (PAW, 480 eV). A barrier joins r²SCAN's Fermi level to the bulk's HSE06 band edges through the electrostatic potential in that middle, with spin–orbit coupling in the valence edge. It and the interface energy are means of the cell's two interfaces. The interface energy is against the bulk semiconductor and the strained contact, whose strain energy is the learned potential's, at the chemical potentials given, which are in the middle of any range that is left free, and against the pure element for any added atoms. That with no reservoir has each cell at the potentials that favour it least, of those that the two crystals allow with the difference between the two mixed elements held as given. A relaxation has settled once its forces are under 0.12 eV/Å and the next step promises under 0.03 eV, or once they are under 0.35 eV/Å and two steps have gained under 0.03 eV.", "check_against_measurements": {"summary": "This method failed its comparison with measurements on such contacts. Against 47 published barriers of cleanly laid contacts on III–V crystals, nearly all pure metals and two on an antimony-covered face, it was 0.30 eV off (root mean square), and 0.19 eV too low on average. The difference between two contacts on one crystal was 0.22 eV off, which is worse than the 0.17 eV of predicting none, though the difference between two semiconductors under one metal did beat that. These compounds, the ordered alloys and interface energies are unchecked. So these values are this method's, and aren't known to be a real contact's.", "properties": {}}, "notes": ["arsenic's chemical potential is against its layers as r²SCAN relaxed them, which lie much further apart than in grey arsenic", "every interface is clean and at 0 K; the search lets the outer 3 to 4 Å of each crystal mix, which for a reactive metal can take up most or all of the contact, as that may be only 11 Å thick", "the search is short and can miss the lowest arrangement, and the barriers have no image lowering or band bending", "the k-mesh is shifted to leave out the zone's centre, so states at a band's very edge aren't sampled; a negative barrier means that the Fermi level lies in the band, and its size is rough", "VASP supplied the band edges' small steps from the k-mesh to the true extrema, and the spin–orbit shift", "the two mixed elements' chemical potentials differ as the energies of formation of InAs and AlAs do, or as nearly as the contact allows", "InAlAs₂ is an ordered crystal, which stands for the alloy with equal parts"], "caution": "Some of these results are doubtful; see the notes after them.", "electron_barrier_eV": 0.75, "hole_barrier_eV": 0.61, "hse06_band_gap_eV": 1.36, "interface_energy_J_per_m2": 0.44, "interface_energy_with_no_reservoir_J_per_m2": 0.84, "values_are": "means over the cells", "cells_without_a_result": 0, "barrier_standard_error_eV": 0.16, "barrier_standard_error_is": "from the difference between a cell's two interfaces", "chemical_potentials_against_the_elements_eV": {"In": -0.37, "Al": -0.85, "As": -0.37, "Hf": -1.56, "Rh": -0.52}, "cells": [{"contact_face": "(110)", "contact_strains_percent": [0.7, -5.1], "area_angstrom2": 103.6, "formula": "Al24As55Hf25In24Rh70", "electron_barrier_eV": 0.83, "hole_barrier_eV": 0.53, "interface_energy_J_per_m2": 0.58, "rough_electron_barriers_at_the_semiconductors_upper_and_lower_faces_from_the_field_in_its_middle_eV": [0.9, 0.77], "k_mesh": [4, 2, 1], "largest_force_eV_per_angstrom": 0.098, "relaxation_settled": true, "thickest_mixed_layer_angstrom": 2.1, "contact_atoms": 95, "contact_atoms_over_3.6_angstrom_from_the_semiconductors": 50, "structure_from_the_learned_potential": {"lattice_angstrom": [[4.156, 8.311, 0.0], [-8.311, 8.311, 0.0], [-0.046, 1.527, 38.47]], "species": ["Hf", "Hf", "Hf", "Hf", "Rh", "Rh", "Hf", "Rh", "Rh", "Rh", "Rh", "Rh", "Rh", "Rh", "Rh", "Rh", "Rh", "Rh", "Rh", "Rh", "Hf", "Hf", "Hf", "Hf", "Hf", "Rh", "Rh", "Rh", "As", "As", "Rh", "Rh", "As", "As", "As", "As", "As", "In", "In", "In", "In", "In", "In", "As", "As", "As", "As", "As", "As", "Al", "Al", "Al", "Al", "Al", "Al", "As", "As", "As", "As", "As", "As", "In", "In", "In", "In", "In", "In", "As", "As", "As", "As", "As", "As", "Al", "Al", "Al", "Al", "Al", "Al", "As", "As", "As", "As", "As", "As", "In", "In", "In", "In", "In", "In", "As", "As", "As", "As", "As", "As", "Al", "Al", "Al", "Al", "Al", "Al", "As", "As", "As", "As", "As", "As", "In", "In", "In", "In", "In", "In", "As", "As", "As", "As", "As", "As", "Al", "Al", "Al", "Al", "Rh", "As", "As", "Rh", "As", "Rh", "As", "Rh", "Rh", "Rh", "Al", "As", "As", "Al", "Rh", "Rh", "Rh", "Rh", "Hf", "Hf", "Hf", "Hf", "Hf", "Rh", "Rh", "Rh", "Rh", "Rh", "Rh", "Rh", "Rh", "Rh", "Rh", "Hf", "Hf", "Hf", "Hf", "Hf", "Rh", "Rh", "Rh", "Rh", "Rh", "Rh", "Rh", "Rh", "Rh", "Rh", "Rh", "Rh", "Rh", "Rh", "Rh", "Hf", "Hf", "Hf", "Hf", "Hf", "Rh", "Rh", "Rh", "Rh", "Rh", "Rh", "Rh", "Rh", "Rh", "Rh", "Rh", "Rh", "Rh", "Rh", "Rh"], "cartesian_positions_angstrom": [[0.665, 9.597, -16.35], [-2.682, 7.936, -16.333], [-6.038, 6.24, -16.324], [-0.14, 2.988, -16.297], [1.9, 7.131, -16.259], [-7.264, 8.762, -16.265], [-5.17, 12.9, -16.236], [-0.604, 12.06, -16.253], [-1.445, 5.454, -16.248], [-3.914, 10.402, -16.228], [2.972, 9.252, -14.89], [-5.02, 8.329, -14.9], [-3.744, 5.817, -14.899], [-2.423, 3.367, -14.876], [-4.126, 14.975, -14.845], [-1.595, 10.016, -14.851], [-0.391, 7.523, -14.844], [0.852, 5.106, -14.828], [-6.174, 10.762, -14.818], [-2.854, 12.449, -14.763], [1.984, 7.231, -13.542], [-3.804, 10.234, -13.535], [-1.553, 5.532, -13.48], [-0.477, 12.066, -13.462], [-7.348, 8.628, -13.434], [-0.098, 3.01, -13.414], [-5.156, 12.913, -13.264], [-6.096, 6.238, -13.171], [-0.062, 9.221, -13.163], [-4.033, 7.283, -12.986], [1.914, 10.255, -12.58], [-2.021, 8.287, -12.361], [-6.234, 10.93, -12.301], [0.883, 5.011, -12.282], [-3.005, 12.65, -12.207], [-2.829, 4.141, -11.489], [3.154, 8.457, -11.436], [-6.196, 6.794, -10.489], [-2.154, 10.002, -10.364], [-2.053, 6.581, -10.291], [2.118, 6.377, -10.111], [-6.246, 9.631, -9.941], [-2.103, 2.14, -9.878], [-4.19, 6.282, -8.734], [-4.007, 14.502, -8.691], [-0.028, 6.272, -8.603], [-4.098, 10.372, -8.608], [-0.176, 10.367, -8.581], [0.047, 2.126, -8.459], [-0.024, 12.523, -7.337], [-4.146, 8.282, -7.266], [-4.098, 12.466, -7.288], [-0.016, -0.049, -7.244], [0.034, 4.215, -7.191], [-0.034, 8.324, -7.209], [-2.05, 12.475, -5.91], [-6.234, 8.305, -5.913], [-6.174, 12.484, -5.908], [2.064, 8.303, -5.901], [-2.102, 4.164, -5.934], [-2.102, 8.295, -5.879], [-2.078, 10.389, -4.298], [-6.233, 6.233, -4.298], [-6.233, 10.389, -4.298], [2.078, 6.233, -4.298], [2.078, 10.389, -4.298], [-2.078, 6.233, -4.298], [0.0, 10.389, -2.695], [-4.156, 6.233, -2.695], [-4.156, 10.389, -2.695], [-4.156, 14.545, -2.695], [0.0, 2.078, -2.695], [0.0, 6.233, -2.695], [0.0, 12.467, -1.348], [-4.156, 8.311, -1.348], [-4.156, 12.467, -1.348], [0.0, 0.0, -1.348], [0.0, 4.156, -1.348], [0.0, 8.311, -1.348], [-2.078, 12.467, 0.0], [-6.233, 8.311, 0.0], [-6.233, 12.467, 0.0], [2.078, 8.311, 0.0], [-2.078, 4.156, 0.0], [-2.078, 8.311, 0.0], [-2.078, 10.389, 1.603], [-6.233, 6.233, 1.603], [-6.233, 10.389, 1.603], [2.078, 6.233, 1.603], [2.078, 10.389, 1.603], [-2.078, 6.233, 1.603], [0.0, 10.389, 3.206], [-4.156, 6.233, 3.206], [-4.156, 10.389, 3.206], [-4.156, 14.545, 3.206], [0.0, 2.078, 3.206], [0.0, 6.233, 3.206], [0.0, 12.467, 4.554], [-4.156, 8.311, 4.554], [-4.156, 12.467, 4.554], [0.0, 0.0, 4.554], [0.0, 4.156, 4.554], [0.0, 8.311, 4.554], [-2.092, 12.423, 5.889], [-6.22, 8.434, 5.967], [-6.211, 12.44, 5.858], [2.096, 8.26, 5.938], [-2.095, 4.156, 5.825], [-2.1, 8.351, 5.937], [-2.114, 14.569, 7.402], [2.052, 10.42, 7.429], [-2.155, 6.208, 7.448], [2.269, 6.123, 7.524], [-2.132, 10.41, 7.634], [-6.16, 10.548, 7.685], [0.024, 5.99, 8.856], [-4.248, 5.796, 8.957], [-0.094, 2.275, 9.092], [0.035, 10.324, 9.141], [-3.976, 14.29, 9.216], [-4.08, 10.91, 9.458], [4.053, 8.308, 9.974], [-0.166, 8.078, 10.016], [-0.332, 4.358, 10.678], [-0.219, 12.33, 10.698], [-2.834, 12.57, 10.976], [-2.302, 7.11, 11.155], [-6.166, 8.498, 11.155], [-4.675, 6.545, 11.276], [1.794, 7.492, 11.498], [-4.821, 10.393, 11.686], [1.981, 4.17, 11.912], [-2.394, 4.834, 12.081], [-0.724, 8.793, 12.308], [3.906, 8.479, 12.367], [-3.231, 14.553, 12.383], [-1.392, 2.609, 12.585], [-1.753, 10.979, 12.544], [-3.41, 8.889, 13.173], [2.742, 6.035, 13.317], [0.053, 4.439, 13.438], [-5.891, 7.895, 13.503], [0.504, 11.073, 13.502], [-4.748, 5.342, 13.705], [-4.058, 12.059, 13.724], [-7.136, 10.297, 13.796], [-1.369, 6.778, 13.818], [1.672, 8.628, 13.94], [-2.96, 14.076, 14.973], [-2.51, 4.813, 15.049], [-1.777, 11.529, 15.02], [-4.169, 16.517, 15.094], [-1.238, 2.387, 15.095], [-4.888, 9.921, 15.084], [-3.67, 7.372, 15.115], [-0.572, 9.029, 15.147], [-6.234, 12.404, 15.178], [0.813, 6.501, 15.223], [0.573, 11.107, 16.479], [-6.037, 7.801, 16.493], [-0.249, 4.449, 16.563], [-2.728, 9.46, 16.612], [-5.179, 14.473, 16.546], [1.845, 8.64, 16.567], [-4.832, 5.286, 16.462], [-7.284, 10.283, 16.511], [-1.474, 6.923, 16.581], [-3.944, 12.0, 16.525], [-1.668, 11.54, 17.938], [-4.165, 16.532, 17.949], [-2.544, 4.86, 17.935], [-5.01, 9.874, 17.934], [0.826, 6.547, 17.979], [-0.436, 9.038, 17.971], [-2.913, 14.044, 17.95], [-1.27, 2.395, 17.954], [-3.784, 7.355, 17.946], [-6.246, 12.374, 17.94], [-4.808, 5.297, 19.363], [-7.29, 10.298, 19.361], [-1.484, 6.956, 19.368], [-3.967, 11.95, 19.351], [1.853, 8.636, 19.375], [0.61, 11.113, 19.364], [-6.055, 7.799, 19.356], [-0.22, 4.481, 19.365], [-2.728, 9.45, 19.371], [-5.208, 14.445, 19.372], [-2.944, 14.014, 20.801], [-1.245, 2.411, 20.775], [-3.781, 7.37, 20.775], [-6.235, 12.37, 20.792], [-0.439, 9.035, 20.783], [-1.686, 11.532, 20.776], [-4.192, 16.52, 20.787], [-2.508, 4.893, 20.777], [-5.019, 9.866, 20.771], [0.824, 6.567, 20.803]]}, "structure_relaxed_in_r2scan": {"lattice_angstrom": [[4.156, 8.311, 0.0], [-8.311, 8.311, 0.0], [-0.016, 1.546, 38.444]], "species": ["Hf", "Hf", "Hf", "Hf", "Rh", "Rh", "Hf", "Rh", "Rh", "Rh", "Rh", "Rh", "Rh", "Rh", "Rh", "Rh", "Rh", "Rh", "Rh", "Rh", "Hf", "Hf", "Hf", "Hf", "Hf", "Rh", "Rh", "Rh", "As", "As", "Rh", "Rh", "As", "As", "As", "As", "As", "In", "In", "In", "In", "In", "In", "As", "As", "As", "As", "As", "As", "Al", "Al", "Al", "Al", "Al", "Al", "As", "As", "As", "As", "As", "As", "In", "In", "In", "In", "In", "In", "As", "As", "As", "As", "As", "As", "Al", "Al", "Al", "Al", "Al", "Al", "As", "As", "As", "As", "As", "As", "In", "In", "In", "In", "In", "In", "As", "As", "As", "As", "As", "As", "Al", "Al", "Al", "Al", "Al", "Al", "As", "As", "As", "As", "As", "As", "In", "In", "In", "In", "In", "In", "As", "As", "As", "As", "As", "As", "Al", "Al", "Al", "Al", "Rh", "As", "As", "Rh", "As", "Rh", "As", "Rh", "Rh", "Rh", "Al", "As", "As", "Al", "Rh", "Rh", "Rh", "Rh", "Hf", "Hf", "Hf", "Hf", "Hf", "Rh", "Rh", "Rh", "Rh", "Rh", "Rh", "Rh", "Rh", "Rh", "Rh", "Hf", "Hf", "Hf", "Hf", "Hf", "Rh", "Rh", "Rh", "Rh", "Rh", "Rh", "Rh", "Rh", "Rh", "Rh", "Rh", "Rh", "Rh", "Rh", "Rh", "Hf", "Hf", "Hf", "Hf", "Hf", "Rh", "Rh", "Rh", "Rh", "Rh", "Rh", "Rh", "Rh", "Rh", "Rh", "Rh", "Rh", "Rh", "Rh", "Rh"], "cartesian_positions_angstrom": [[0.648, 9.596, -16.341], [-2.706, 7.912, -16.32], [-6.072, 6.232, -16.336], [-0.151, 2.98, -16.298], [1.882, 7.123, -16.242], [-7.288, 8.756, -16.257], [-5.184, 12.895, -16.247], [-0.628, 12.044, -16.252], [-1.458, 5.444, -16.232], [-3.945, 10.394, -16.221], [2.952, 9.254, -14.861], [-5.042, 8.307, -14.903], [-3.796, 5.81, -14.902], [-2.43, 3.366, -14.844], [-4.142, 14.947, -14.813], [-1.639, 9.978, -14.851], [-0.426, 7.528, -14.834], [0.842, 5.106, -14.8], [-6.192, 10.766, -14.815], [-2.87, 12.452, -14.759], [1.969, 7.204, -13.531], [-3.821, 10.253, -13.519], [-1.563, 5.568, -13.482], [-0.515, 12.044, -13.457], [-7.341, 8.601, -13.423], [-0.113, 3.0, -13.442], [-5.158, 12.888, -13.316], [-6.075, 6.23, -13.202], [-0.055, 9.239, -13.195], [-3.997, 7.301, -13.023], [1.897, 10.242, -12.551], [-1.99, 8.276, -12.362], [-6.268, 10.937, -12.296], [0.88, 4.992, -12.235], [-3.009, 12.657, -12.167], [-2.84, 4.119, -11.523], [3.177, 8.462, -11.435], [-6.188, 6.787, -10.505], [-2.13, 10.021, -10.387], [-2.044, 6.563, -10.291], [2.102, 6.388, -10.095], [-6.232, 9.613, -9.951], [-2.074, 2.136, -9.856], [-4.188, 6.265, -8.732], [-4.011, 14.508, -8.692], [-0.029, 6.28, -8.581], [-4.089, 10.366, -8.615], [-0.162, 10.372, -8.576], [0.079, 2.126, -8.445], [-0.018, 12.515, -7.321], [-4.14, 8.28, -7.272], [-4.102, 12.461, -7.292], [-0.014, -0.048, -7.238], [0.049, 4.221, -7.18], [-0.037, 8.329, -7.198], [-2.054, 12.475, -5.907], [-6.228, 8.304, -5.91], [-6.166, 12.483, -5.899], [2.065, 8.306, -5.896], [-2.09, 4.165, -5.928], [-2.105, 8.299, -5.872], [-2.078, 10.389, -4.298], [-6.233, 6.233, -4.298], [-6.233, 10.389, -4.298], [2.078, 6.233, -4.298], [2.078, 10.389, -4.298], [-2.078, 6.233, -4.298], [0.0, 10.389, -2.695], [-4.156, 6.233, -2.695], [-4.156, 10.389, -2.695], [-4.156, 14.545, -2.695], [0.0, 2.078, -2.695], [0.0, 6.233, -2.695], [0.0, 12.467, -1.348], [-4.156, 8.311, -1.348], [-4.156, 12.467, -1.348], [0.0, 0.0, -1.348], [0.0, 4.156, -1.348], [0.0, 8.311, -1.348], [-2.078, 12.467, 0.0], [-6.233, 8.311, 0.0], [-6.233, 12.467, 0.0], [2.078, 8.311, 0.0], [-2.078, 4.156, 0.0], [-2.078, 8.311, 0.0], [-2.078, 10.389, 1.603], [-6.233, 6.233, 1.603], [-6.233, 10.389, 1.603], [2.078, 6.233, 1.603], [2.078, 10.389, 1.603], [-2.078, 6.233, 1.603], [0.0, 10.389, 3.206], [-4.156, 6.233, 3.206], [-4.156, 10.389, 3.206], [-4.156, 14.545, 3.206], [0.0, 2.078, 3.206], [0.0, 6.233, 3.206], [0.0, 12.467, 4.554], [-4.156, 8.311, 4.554], [-4.156, 12.467, 4.554], [0.0, 0.0, 4.554], [0.0, 4.156, 4.554], [0.0, 8.311, 4.554], [-2.093, 12.397, 5.893], [-6.22, 8.442, 5.966], [-6.217, 12.432, 5.85], [2.098, 8.259, 5.949], [-2.095, 4.147, 5.837], [-2.097, 8.334, 5.951], [-2.142, 14.562, 7.372], [2.055, 10.418, 7.452], [-2.148, 6.188, 7.469], [2.259, 6.108, 7.516], [-2.107, 10.389, 7.653], [-6.129, 10.554, 7.686], [0.031, 5.96, 8.891], [-4.276, 5.782, 8.926], [-0.065, 2.292, 9.091], [0.043, 10.293, 9.18], [-3.993, 14.298, 9.196], [-4.08, 10.8, 9.465], [4.058, 8.316, 9.949], [-0.138, 8.03, 10.082], [-0.346, 4.328, 10.722], [-0.275, 12.317, 10.656], [-2.886, 12.569, 10.922], [-2.374, 7.116, 11.149], [-6.143, 8.551, 11.14], [-4.763, 6.515, 11.257], [1.917, 7.496, 11.464], [-4.825, 10.453, 11.752], [1.963, 4.275, 12.16], [-2.443, 4.83, 12.076], [-0.819, 8.838, 12.314], [3.99, 8.481, 12.361], [-3.121, 14.566, 12.326], [-1.414, 2.542, 12.532], [-1.734, 11.062, 12.548], [-3.478, 8.819, 13.069], [2.933, 6.173, 13.375], [-0.104, 4.405, 13.475], [-5.88, 7.904, 13.506], [0.511, 11.064, 13.515], [-4.721, 5.36, 13.698], [-3.998, 12.088, 13.738], [-7.14, 10.322, 13.765], [-1.405, 6.797, 13.8], [1.674, 8.606, 13.908], [-2.924, 14.12, 14.969], [-2.506, 4.817, 15.024], [-1.731, 11.534, 15.03], [-4.154, 16.53, 15.059], [-1.256, 2.401, 15.07], [-4.885, 9.918, 15.046], [-3.67, 7.407, 15.104], [-0.565, 9.027, 15.108], [-6.228, 12.432, 15.073], [0.806, 6.48, 15.14], [0.59, 11.104, 16.478], [-6.024, 7.823, 16.498], [-0.237, 4.457, 16.537], [-2.718, 9.472, 16.597], [-5.18, 14.477, 16.513], [1.851, 8.641, 16.537], [-4.816, 5.306, 16.457], [-7.278, 10.314, 16.477], [-1.465, 6.928, 16.571], [-3.94, 12.013, 16.492], [-1.668, 11.562, 17.906], [-4.165, 16.541, 17.922], [-2.527, 4.882, 17.926], [-5.0, 9.894, 17.91], [0.83, 6.559, 17.947], [-0.428, 9.042, 17.94], [-2.91, 14.048, 17.928], [-1.256, 2.395, 17.927], [-3.763, 7.356, 17.934], [-6.233, 12.387, 17.909], [-4.799, 5.302, 19.35], [-7.277, 10.306, 19.334], [-1.467, 6.969, 19.358], [-3.952, 11.957, 19.328], [1.854, 8.639, 19.356], [0.613, 11.123, 19.336], [-6.043, 7.806, 19.33], [-0.212, 4.48, 19.34], [-2.714, 9.461, 19.353], [-5.205, 14.451, 19.348], [-2.935, 14.022, 20.768], [-1.247, 2.415, 20.754], [-3.773, 7.374, 20.754], [-6.229, 12.372, 20.757], [-0.425, 9.048, 20.776], [-1.682, 11.544, 20.753], [-4.191, 16.54, 20.745], [-2.495, 4.898, 20.766], [-5.012, 9.884, 20.744], [0.83, 6.574, 20.775]]}}, {"contact_face": "(210)", "contact_strains_percent": [6.1, -5.1], "area_angstrom2": 69.1, "formula": "Al16As36Hf16In16Rh44", "electron_barrier_eV": 0.69, "hole_barrier_eV": 0.67, "interface_energy_J_per_m2": 0.25, "rough_electron_barriers_at_the_semiconductors_upper_and_lower_faces_from_the_field_in_its_middle_eV": [1.07, 0.31], "k_mesh": [4, 4, 1], "largest_force_eV_per_angstrom": 0.081, "relaxation_settled": true, "thickest_mixed_layer_angstrom": 0.0, "contact_atoms": 60, "contact_atoms_over_3.6_angstrom_from_the_semiconductors": 32, "structure_from_the_learned_potential": {"lattice_angstrom": [[8.311, 0.0, 0.0], [0.0, 8.311, 0.0], [-4.158, 2.145, 37.649]], "species": ["Rh", "Rh", "Rh", "Rh", "Hf", "Hf", "Rh", "Rh", "Rh", "Rh", "Rh", "Rh", "Hf", "Hf", "Rh", "Rh", "As", "As", "As", "As", "In", "In", "In", "In", "As", "As", "As", "As", "Al", "Al", "Al", "Al", "As", "As", "As", "As", "In", "In", "In", "In", "As", "As", "As", "As", "Al", "Al", "Al", "Al", "As", "As", "As", "As", "In", "In", "In", "In", "As", "As", "As", "As", "Al", "Al", "Al", "Al", "As", "As", "As", "As", "In", "In", "In", "In", "As", "As", "As", "As", "Al", "Al", "As", "As", "Al", "Al", "As", "As", "Rh", "Rh", "Hf", "Hf", "Rh", "Rh", "Rh", "Rh", "Rh", "Rh", "Hf", "Hf", "Rh", "Rh", "Rh", "Rh", "Hf", "Hf", "Rh", "Rh", "Rh", "Rh", "Rh", "Rh", "Hf", "Hf", "Rh", "Rh", "Rh", "Rh", "Rh", "Rh", "Hf", "Hf", "Rh", "Rh", "Rh", "Rh", "Rh", "Rh", "Hf", "Hf", "Rh", "Rh"], "cartesian_positions_angstrom": [[6.192, 6.554, -15.312], [2.037, 6.555, -15.312], [8.275, 2.402, -15.346], [4.12, 2.402, -15.346], [4.114, 4.939, -14.59], [8.272, 4.94, -14.59], [2.039, 0.78, -14.443], [6.194, 0.779, -14.444], [6.213, 3.27, -13.552], [2.057, 3.268, -13.547], [8.265, 7.433, -13.508], [4.11, 7.434, -13.508], [4.128, 1.725, -12.877], [8.281, 1.724, -12.877], [6.166, 5.721, -12.625], [2.011, 5.721, -12.625], [2.036, 8.074, -12.181], [6.192, 8.073, -12.18], [8.233, 4.382, -11.884], [4.078, 4.382, -11.883], [2.068, 2.205, -10.482], [6.223, 2.204, -10.48], [6.253, 6.07, -10.061], [2.098, 6.07, -10.061], [4.149, 2.076, -8.753], [8.306, 2.076, -8.753], [0.016, 6.266, -8.495], [4.171, 6.266, -8.495], [0.007, 0.079, -7.248], [-0.001, 4.115, -7.266], [4.163, 8.391, -7.248], [4.155, 4.115, -7.266], [6.24, 0.021, -5.915], [6.233, 4.134, -5.923], [2.084, 0.021, -5.915], [2.078, 4.134, -5.922], [6.233, 6.233, -4.298], [6.233, 2.078, -4.298], [2.078, 6.233, -4.298], [2.078, 2.078, -4.298], [0.0, 6.233, -2.695], [0.0, 2.078, -2.695], [4.156, 6.233, -2.695], [4.156, 2.078, -2.695], [0.0, 0.0, -1.348], [0.0, 4.156, -1.348], [4.156, 8.311, -1.348], [4.156, 4.156, -1.348], [6.233, 0.0, 0.0], [6.233, 4.156, 0.0], [2.078, 0.0, 0.0], [2.078, 4.156, 0.0], [6.233, 6.233, 1.603], [6.233, 2.078, 1.603], [2.078, 6.233, 1.603], [2.078, 2.078, 1.603], [0.0, 6.233, 3.206], [0.0, 2.078, 3.206], [4.156, 6.233, 3.206], [4.156, 2.078, 3.206], [0.0, 0.0, 4.554], [0.0, 4.156, 4.554], [4.156, 8.311, 4.554], [4.156, 4.156, 4.554], [6.232, 0.044, 5.93], [6.233, 4.07, 5.874], [2.076, 0.045, 5.93], [2.078, 4.07, 5.874], [6.237, 6.175, 7.384], [2.082, 6.175, 7.383], [6.233, 2.092, 7.654], [2.077, 2.092, 7.654], [0.003, 6.196, 8.954], [4.158, 6.196, 8.954], [8.309, 2.45, 9.271], [4.154, 2.45, 9.271], [0.035, 0.141, 9.871], [4.191, 0.141, 9.87], [2.103, 8.089, 11.37], [6.259, 8.088, 11.37], [8.268, 5.756, 11.358], [4.113, 5.756, 11.358], [2.037, 3.622, 12.114], [6.192, 3.62, 12.115], [2.033, 5.992, 12.602], [6.189, 5.991, 12.602], [4.107, 1.649, 12.69], [8.268, 1.65, 12.692], [4.114, 4.267, 13.44], [8.27, 4.268, 13.44], [6.182, 0.2, 13.711], [2.027, 0.198, 13.712], [2.037, 2.678, 14.408], [6.194, 2.679, 14.409], [4.114, 6.825, 14.477], [8.265, 6.826, 14.477], [4.111, 1.057, 15.301], [8.266, 1.056, 15.301], [2.034, 5.199, 15.281], [6.19, 5.198, 15.282], [4.111, 3.573, 16.179], [8.267, 3.573, 16.178], [6.189, 7.696, 16.231], [2.033, 7.696, 16.232], [4.112, 6.076, 17.051], [8.268, 6.076, 17.051], [6.19, 1.919, 17.075], [2.034, 1.919, 17.074], [4.11, 0.284, 17.938], [8.266, 0.284, 17.939], [6.191, 4.432, 17.924], [2.035, 4.432, 17.924], [4.114, 2.794, 18.813], [8.269, 2.794, 18.813], [6.19, 6.944, 18.83], [2.035, 6.944, 18.83], [4.111, 5.305, 19.665], [8.266, 5.305, 19.665], [6.191, 1.153, 19.693], [2.035, 1.153, 19.693], [4.114, 7.832, 20.531], [8.27, 7.832, 20.531], [6.19, 3.664, 20.555], [2.034, 3.664, 20.555], [4.111, 2.016, 21.452], [8.267, 2.016, 21.452], [6.192, 6.177, 21.43], [2.037, 6.177, 21.429]]}, "structure_relaxed_in_r2scan": {"lattice_angstrom": [[8.311, 0.0, 0.0], [0.0, 8.311, 0.0], [-4.158, 2.146, 37.639]], "species": ["Rh", "Rh", "Rh", "Rh", "Hf", "Hf", "Rh", "Rh", "Rh", "Rh", "Rh", "Rh", "Hf", "Hf", "Rh", "Rh", "As", "As", "As", "As", "In", "In", "In", "In", "As", "As", "As", "As", "Al", "Al", "Al", "Al", "As", "As", "As", "As", "In", "In", "In", "In", "As", "As", "As", "As", "Al", "Al", "Al", "Al", "As", "As", "As", "As", "In", "In", "In", "In", "As", "As", "As", "As", "Al", "Al", "Al", "Al", "As", "As", "As", "As", "In", "In", "In", "In", "As", "As", "As", "As", "Al", "Al", "As", "As", "Al", "Al", "As", "As", "Rh", "Rh", "Hf", "Hf", "Rh", "Rh", "Rh", "Rh", "Rh", "Rh", "Hf", "Hf", "Rh", "Rh", "Rh", "Rh", "Hf", "Hf", "Rh", "Rh", "Rh", "Rh", "Rh", "Rh", "Hf", "Hf", "Rh", "Rh", "Rh", "Rh", "Rh", "Rh", "Hf", "Hf", "Rh", "Rh", "Rh", "Rh", "Rh", "Rh", "Hf", "Hf", "Rh", "Rh"], "cartesian_positions_angstrom": [[6.203, 6.523, -15.305], [2.047, 6.523, -15.305], [8.281, 2.352, -15.324], [4.126, 2.352, -15.324], [4.125, 4.906, -14.586], [8.281, 4.906, -14.586], [2.048, 0.747, -14.454], [6.204, 0.747, -14.454], [6.205, 3.217, -13.481], [2.05, 3.217, -13.478], [8.281, 7.406, -13.551], [4.126, 7.406, -13.551], [4.128, 1.702, -12.856], [8.283, 1.702, -12.856], [6.203, 5.708, -12.656], [2.048, 5.708, -12.656], [2.048, 8.069, -12.195], [6.204, 8.068, -12.195], [8.279, 4.361, -11.866], [4.122, 4.361, -11.866], [2.061, 2.175, -10.479], [6.216, 2.174, -10.478], [6.23, 6.098, -10.086], [2.075, 6.098, -10.086], [4.142, 2.092, -8.746], [8.298, 2.092, -8.746], [-0.004, 6.268, -8.509], [4.151, 6.268, -8.509], [-0.003, 0.079, -7.254], [-0.006, 4.125, -7.266], [4.152, 8.391, -7.254], [4.149, 4.125, -7.266], [6.23, 0.022, -5.909], [6.228, 4.139, -5.915], [2.075, 0.022, -5.909], [2.072, 4.139, -5.915], [6.233, 6.233, -4.298], [6.233, 2.078, -4.298], [2.078, 6.233, -4.298], [2.078, 2.078, -4.298], [0.0, 6.233, -2.695], [0.0, 2.078, -2.695], [4.156, 6.233, -2.695], [4.156, 2.078, -2.695], [0.0, 0.0, -1.348], [0.0, 4.156, -1.348], [4.156, 8.311, -1.348], [4.156, 4.156, -1.348], [6.233, 0.0, 0.0], [6.233, 4.156, 0.0], [2.078, 0.0, 0.0], [2.078, 4.156, 0.0], [6.233, 6.233, 1.603], [6.233, 2.078, 1.603], [2.078, 6.233, 1.603], [2.078, 2.078, 1.603], [0.0, 6.233, 3.206], [0.0, 2.078, 3.206], [4.156, 6.233, 3.206], [4.156, 2.078, 3.206], [0.0, 0.0, 4.554], [0.0, 4.156, 4.554], [4.156, 8.311, 4.554], [4.156, 4.156, 4.554], [6.231, 0.064, 5.924], [6.232, 4.101, 5.877], [2.076, 0.064, 5.924], [2.076, 4.101, 5.877], [6.223, 6.211, 7.399], [2.067, 6.211, 7.399], [6.224, 2.12, 7.639], [2.068, 2.12, 7.639], [-0.012, 6.214, 8.973], [4.144, 6.214, 8.974], [8.301, 2.45, 9.23], [4.145, 2.45, 9.23], [-0.008, 0.164, 9.887], [4.148, 0.164, 9.887], [2.067, 8.099, 11.386], [6.222, 8.099, 11.386], [8.284, 5.72, 11.378], [4.128, 5.72, 11.378], [2.05, 3.602, 12.137], [6.206, 3.602, 12.137], [2.05, 5.988, 12.614], [6.205, 5.988, 12.614], [4.126, 1.63, 12.71], [8.282, 1.63, 12.71], [4.127, 4.263, 13.491], [8.283, 4.263, 13.491], [6.202, 0.164, 13.738], [2.047, 0.163, 13.738], [2.049, 2.656, 14.413], [6.205, 2.656, 14.413], [4.126, 6.81, 14.514], [8.281, 6.81, 14.514], [4.125, 1.058, 15.301], [8.281, 1.058, 15.301], [2.048, 5.181, 15.268], [6.203, 5.181, 15.268], [4.125, 3.556, 16.198], [8.281, 3.556, 16.198], [6.202, 7.675, 16.24], [2.046, 7.675, 16.24], [4.124, 6.055, 17.102], [8.28, 6.055, 17.102], [6.202, 1.901, 17.076], [2.047, 1.9, 17.076], [4.124, 0.26, 17.936], [8.279, 0.26, 17.936], [6.202, 4.424, 17.937], [2.046, 4.424, 17.937], [4.123, 2.766, 18.804], [8.279, 2.766, 18.804], [6.201, 6.919, 18.84], [2.046, 6.919, 18.839], [4.123, 5.27, 19.684], [8.279, 5.27, 19.684], [6.201, 1.123, 19.687], [2.045, 1.123, 19.687], [4.123, 7.801, 20.528], [8.279, 7.801, 20.528], [6.2, 3.645, 20.549], [2.045, 3.645, 20.549], [4.123, 1.987, 21.42], [8.278, 1.987, 21.42], [6.201, 6.146, 21.478], [2.045, 6.146, 21.477]]}}, {"contact_face": "(110)", "contact_strains_percent": [6.1, 0.1], "area_angstrom2": 69.1, "formula": "Al15As33Hf18In16Rh49", "electron_barrier_eV": 0.72, "hole_barrier_eV": 0.64, "interface_energy_J_per_m2": 0.48, "rough_electron_barriers_at_the_semiconductors_upper_and_lower_faces_from_the_field_in_its_middle_eV": [1.02, 0.41], "depth_of_the_deepest_atom_whose_bonding_differs_from_the_bulks_angstrom": 4.0, "k_mesh": [4, 2, 1], "largest_force_eV_per_angstrom": 0.072, "relaxation_settled": true, "thickest_mixed_layer_angstrom": 0.3, "contact_atoms": 67, "contact_atoms_over_3.6_angstrom_from_the_semiconductors": 42, "structure_from_the_learned_potential": {"lattice_angstrom": [[4.156, 4.156, 0.0], [-8.311, 8.311, 0.0], [-1.751, 0.452, 38.355]], "species": ["Hf", "Hf", "Hf", "Rh", "Rh", "Rh", "Rh", "Rh", "Rh", "Rh", "Rh", "Rh", "Hf", "Hf", "Hf", "Rh", "Rh", "Rh", "As", "As", "Al", "As", "As", "As", "In", "In", "In", "In", "As", "As", "As", "As", "Al", "Al", "Al", "Al", "As", "As", "As", "As", "In", "In", "In", "In", "As", "As", "As", "As", "Al", "Al", "Al", "Al", "As", "As", "As", "As", "In", "In", "In", "In", "As", "As", "As", "As", "Al", "Al", "Al", "Al", "As", "As", "As", "As", "In", "In", "In", "In", "As", "Rh", "Al", "As", "As", "Al", "As", "Rh", "Rh", "Rh", "Hf", "Hf", "Hf", "Rh", "Rh", "Rh", "Rh", "Rh", "Rh", "Hf", "Rh", "Rh", "Hf", "Rh", "Hf", "Rh", "Rh", "Rh", "Rh", "Rh", "Rh", "Hf", "Hf", "Hf", "Rh", "Rh", "Rh", "Rh", "Rh", "Rh", "Rh", "Rh", "Rh", "Hf", "Hf", "Hf", "Rh", "Rh", "Rh", "Rh", "Rh", "Rh", "Rh", "Rh", "Rh"], "cartesian_positions_angstrom": [[0.224, 2.522, -16.328], [-5.293, 8.035, -16.318], [-2.535, 5.279, -16.294], [-3.212, 10.112, -16.324], [2.312, 4.612, -16.326], [-0.452, 7.349, -16.296], [-5.63, 10.522, -14.973], [-7.731, 8.388, -14.949], [-0.1, 4.961, -14.894], [-2.212, 2.842, -14.887], [-2.858, 7.69, -14.882], [-4.969, 5.587, -14.882], [2.356, 4.571, -13.776], [-0.468, 7.346, -13.742], [-3.242, 10.167, -13.785], [0.25, 2.504, -13.443], [-5.318, 8.104, -13.453], [-2.533, 5.234, -13.079], [-5.801, 10.31, -12.454], [-0.127, 4.754, -12.42], [-4.795, 5.909, -12.459], [-1.999, 2.928, -12.389], [-7.609, 8.513, -12.398], [-3.002, 7.763, -12.353], [-2.146, 10.288, -10.258], [-2.194, 5.953, -10.375], [2.06, 5.641, -10.085], [2.114, 2.822, -9.943], [-0.114, 6.257, -8.719], [-4.174, 6.216, -8.623], [-0.011, 2.112, -8.591], [-4.097, 10.394, -8.564], [-0.03, 8.303, -7.278], [-4.121, 8.284, -7.247], [0.069, 0.04, -7.223], [-0.066, 4.199, -7.266], [-2.068, 8.306, -5.9], [-6.183, 8.313, -5.893], [2.072, 4.165, -5.949], [-2.121, 4.15, -5.91], [-2.078, 6.233, -4.298], [-6.233, 6.233, -4.298], [2.078, 2.078, -4.298], [2.078, 6.233, -4.298], [0.0, 6.233, -2.695], [-4.156, 6.233, -2.695], [-4.156, 10.389, -2.695], [0.0, 2.078, -2.695], [0.0, 8.311, -1.348], [-4.156, 8.311, -1.348], [0.0, 0.0, -1.348], [0.0, 4.156, -1.348], [-2.078, 8.311, 0.0], [-6.233, 8.311, 0.0], [2.078, 4.156, 0.0], [-2.078, 4.156, 0.0], [-2.078, 6.233, 1.603], [-6.233, 6.233, 1.603], [2.078, 2.078, 1.603], [2.078, 6.233, 1.603], [0.0, 6.233, 3.206], [-4.156, 6.233, 3.206], [-4.156, 10.389, 3.206], [0.0, 2.078, 3.206], [0.0, 8.311, 4.554], [-4.156, 8.311, 4.554], [0.0, 0.0, 4.554], [0.0, 4.156, 4.554], [-2.072, 8.302, 5.912], [-6.207, 8.233, 5.951], [2.035, 4.304, 5.888], [-2.069, 4.094, 5.91], [-2.536, 6.197, 7.434], [-5.438, 6.138, 7.529], [-1.905, 2.159, 7.732], [-6.05, 10.453, 7.338], [-8.125, 7.428, 8.652], [-2.534, 10.147, 9.829], [-1.681, 5.631, 9.928], [0.977, 2.742, 9.898], [-4.268, 8.438, 10.019], [2.751, 4.625, 9.972], [0.098, 7.365, 9.976], [0.514, 5.015, 10.97], [-5.054, 10.573, 10.97], [-2.182, 7.773, 11.111], [-7.016, 8.388, 11.22], [-4.374, 5.755, 11.252], [-1.513, 3.0, 11.296], [3.046, 4.739, 12.432], [-1.926, 5.342, 12.459], [0.898, 2.566, 12.456], [-4.652, 8.14, 12.504], [0.254, 7.473, 12.491], [-2.56, 10.23, 12.532], [0.562, 5.018, 13.825], [-4.295, 5.724, 13.871], [-7.045, 8.499, 13.859], [-4.983, 10.6, 13.849], [-1.502, 2.951, 13.871], [-2.201, 7.797, 13.882], [-4.621, 8.168, 15.236], [0.927, 2.618, 15.206], [-1.85, 5.383, 15.216], [-2.567, 10.223, 15.238], [2.978, 4.679, 15.211], [0.213, 7.439, 15.225], [-7.055, 8.503, 16.594], [-1.512, 2.96, 16.596], [-4.285, 5.729, 16.598], [-4.974, 10.576, 16.589], [0.568, 5.034, 16.576], [-2.203, 7.804, 16.599], [-2.547, 10.231, 17.962], [2.991, 4.689, 17.944], [0.221, 7.46, 17.96], [-4.628, 8.151, 17.966], [0.911, 2.61, 17.946], [-1.86, 5.381, 17.95], [-4.976, 10.578, 19.303], [0.562, 5.041, 19.294], [-2.207, 7.806, 19.312], [-7.051, 8.499, 19.32], [-1.51, 2.959, 19.315], [-4.28, 5.728, 19.329], [-4.633, 8.129, 20.702], [0.904, 2.606, 20.678], [-1.878, 5.373, 20.688], [-2.531, 10.232, 20.693], [3.002, 4.701, 20.68], [0.226, 7.484, 20.701]]}, "structure_relaxed_in_r2scan": {"lattice_angstrom": [[4.156, 4.156, 0.0], [-8.311, 8.311, 0.0], [-1.77, 0.438, 38.361]], "species": ["Hf", "Hf", "Hf", "Rh", "Rh", "Rh", "Rh", "Rh", "Rh", "Rh", "Rh", "Rh", "Hf", "Hf", "Hf", "Rh", "Rh", "Rh", "As", "As", "Al", "As", "As", "As", "In", "In", "In", "In", "As", "As", "As", "As", "Al", "Al", "Al", "Al", "As", "As", "As", "As", "In", "In", "In", "In", "As", "As", "As", "As", "Al", "Al", "Al", "Al", "As", "As", "As", "As", "In", "In", "In", "In", "As", "As", "As", "As", "Al", "Al", "Al", "Al", "As", "As", "As", "As", "In", "In", "In", "In", "As", "Rh", "Al", "As", "As", "Al", "As", "Rh", "Rh", "Rh", "Hf", "Hf", "Hf", "Rh", "Rh", "Rh", "Rh", "Rh", "Rh", "Hf", "Rh", "Rh", "Hf", "Rh", "Hf", "Rh", "Rh", "Rh", "Rh", "Rh", "Rh", "Hf", "Hf", "Hf", "Rh", "Rh", "Rh", "Rh", "Rh", "Rh", "Rh", "Rh", "Rh", "Hf", "Hf", "Hf", "Rh", "Rh", "Rh", "Rh", "Rh", "Rh", "Rh", "Rh", "Rh"], "cartesian_positions_angstrom": [[0.236, 2.523, -16.342], [-5.275, 8.037, -16.345], [-2.522, 5.286, -16.332], [-3.207, 10.128, -16.313], [2.326, 4.606, -16.33], [-0.445, 7.35, -16.304], [-5.646, 10.498, -14.961], [-7.684, 8.403, -14.927], [-0.111, 4.936, -14.898], [-2.181, 2.87, -14.895], [-2.881, 7.666, -14.889], [-4.944, 5.612, -14.873], [2.358, 4.577, -13.805], [-0.47, 7.351, -13.761], [-3.215, 10.157, -13.774], [0.25, 2.497, -13.45], [-5.295, 8.095, -13.476], [-2.525, 5.233, -13.066], [-5.769, 10.32, -12.465], [-0.122, 4.774, -12.425], [-4.769, 5.908, -12.446], [-2.033, 2.91, -12.387], [-7.604, 8.504, -12.387], [-2.939, 7.774, -12.324], [-2.171, 10.292, -10.279], [-2.234, 5.951, -10.358], [2.061, 5.635, -10.056], [2.103, 2.828, -9.949], [-0.132, 6.249, -8.715], [-4.212, 6.203, -8.612], [-0.006, 2.109, -8.579], [-4.118, 10.385, -8.555], [-0.042, 8.29, -7.276], [-4.133, 8.278, -7.247], [0.06, 0.029, -7.225], [-0.069, 4.195, -7.264], [-2.078, 8.307, -5.897], [-6.196, 8.312, -5.89], [2.066, 4.168, -5.937], [-2.125, 4.149, -5.91], [-2.078, 6.233, -4.298], [-6.233, 6.233, -4.298], [2.078, 2.078, -4.298], [2.078, 6.233, -4.298], [0.0, 6.233, -2.695], [-4.156, 6.233, -2.695], [-4.156, 10.389, -2.695], [0.0, 2.078, -2.695], [0.0, 8.311, -1.348], [-4.156, 8.311, -1.348], [0.0, 0.0, -1.348], [0.0, 4.156, -1.348], [-2.078, 8.311, 0.0], [-6.233, 8.311, 0.0], [2.078, 4.156, 0.0], [-2.078, 4.156, 0.0], [-2.078, 6.233, 1.603], [-6.233, 6.233, 1.603], [2.078, 2.078, 1.603], [2.078, 6.233, 1.603], [0.0, 6.233, 3.206], [-4.156, 6.233, 3.206], [-4.156, 10.389, 3.206], [0.0, 2.078, 3.206], [0.0, 8.311, 4.554], [-4.156, 8.311, 4.554], [0.0, 0.0, 4.554], [0.0, 4.156, 4.554], [-2.07, 8.311, 5.902], [-6.201, 8.277, 5.941], [2.043, 4.335, 5.89], [-2.064, 4.096, 5.893], [-2.537, 6.196, 7.432], [-5.421, 6.156, 7.494], [-1.884, 2.196, 7.768], [-5.999, 10.498, 7.351], [-8.035, 7.514, 8.592], [-2.57, 10.11, 9.785], [-1.668, 5.615, 9.915], [0.937, 2.723, 9.892], [-4.276, 8.444, 10.085], [2.718, 4.563, 9.952], [0.088, 7.372, 9.959], [0.515, 5.018, 11.028], [-5.066, 10.578, 11.039], [-2.186, 7.762, 11.147], [-7.029, 8.392, 11.208], [-4.371, 5.725, 11.252], [-1.555, 2.974, 11.257], [3.024, 4.725, 12.426], [-1.937, 5.326, 12.447], [0.884, 2.569, 12.444], [-4.647, 8.113, 12.5], [0.232, 7.423, 12.484], [-2.577, 10.219, 12.493], [0.543, 4.998, 13.837], [-4.311, 5.709, 13.878], [-7.06, 8.493, 13.86], [-4.999, 10.584, 13.855], [-1.53, 2.93, 13.869], [-2.211, 7.775, 13.889], [-4.64, 8.149, 15.248], [0.902, 2.588, 15.214], [-1.871, 5.359, 15.227], [-2.577, 10.218, 15.233], [2.975, 4.676, 15.224], [0.204, 7.435, 15.238], [-7.062, 8.486, 16.594], [-1.521, 2.943, 16.593], [-4.295, 5.721, 16.596], [-4.991, 10.561, 16.585], [0.562, 5.018, 16.576], [-2.213, 7.799, 16.593], [-2.56, 10.22, 17.955], [2.98, 4.68, 17.942], [0.219, 7.456, 17.95], [-4.637, 8.147, 17.961], [0.901, 2.599, 17.943], [-1.863, 5.372, 17.943], [-4.986, 10.571, 19.313], [0.56, 5.033, 19.303], [-2.207, 7.798, 19.316], [-7.058, 8.492, 19.31], [-1.518, 2.952, 19.307], [-4.286, 5.721, 19.313], [-4.637, 8.128, 20.7], [0.891, 2.592, 20.676], [-1.891, 5.36, 20.68], [-2.543, 10.225, 20.689], [3.004, 4.707, 20.684], [0.222, 7.475, 20.7]]}}], "notes_on_the_results": {"notes": ["in cells 1 and 2 the two interfaces together are rich in the semiconductor's anions, as the search could choose among a face's endings and add atoms; a real contact with fewer to draw on could have another barrier", "in 1 of its 3 cells the two crystals have mixed, so the interface isn't abrupt: the barrier there is that of the mixed layer found, and not of the contact's own crystal and face, and the interface energy includes the heat of that reaction, as far as this thin cell and short search let it go", "the search could add or remove atoms at the chemical potentials given, as if from a reservoir, and the interface energy includes what that gained; had the two crystals been their only source, with pure elements left over or the alloy's proportions shifted, the same cells would give 0.84 J/m², or less if those elements reacted in turn", "along (001) this ordered alloy is a stack of pure planes, and the search tried only three of each face's four endings, so which parent compound's layer meets the contact, and a surplus of up to a plane, may come from that limit or from only a slight preference"]}, "run_times": ["structure search with the learned potential PET-MAD, 6 runs (122 to 198 atoms): 388 to 846 s each on 16 vCPUs (AMD EPYC, Intel Xeon).", "r²SCAN relaxation in our DFT code (198 atoms): 267 s on 60 vCPUs (AMD EPYC).", "r²SCAN single point in our DFT code (198 atoms): 538 s on 60 vCPUs (AMD EPYC).", "r²SCAN relaxation in our DFT code, 2 runs (128 to 131 atoms): 234 to 264 s each on 16 vCPUs (AMD EPYC).", "r²SCAN single point in our DFT code, 2 runs (128 to 131 atoms): 122 to 290 s each on 16 vCPUs (AMD EPYC, Intel Xeon)."]}